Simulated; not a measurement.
{"formula": "V3Cr3B8", "space_group": "Pmm2", "property": "magnetic ground state among collinear orders", "method": {"name": "r²SCAN", "program": "dft", "known_error": "On metals of V to Ni other than oxides and halides in our tests, it told rightly whether a magnet has a net moment or is an antiferromagnet in 82 of 96, made strong magnets' net moments 14% too large on average, and gave moments to 13 of 22 that have no magnetic order. Its competing phases and elements may have used any of our builds. Put on one zero, their energies agreed within 0.13 meV per atom in nine of ten, but about one magnetic run in fifty ended in another state."}, "notes": ["The moments are spins alone, and a site's is that within a sphere whose radius is about 0.4 of its atom's shortest bond.", "A label such as Cr1 counts that element's sites, in the structure's order.", "r²SCAN puts the magnetic metals Cr, Fe and Co too low in energy beside many of their compounds, so one that has been made can seem unstable, most of all where that element is among its competing phases.", "Plain r²SCAN's moments in the antiferromagnetic metals that we tested were about right where the measured ones are large, but 1 to 2 μB too high where those are about 2 μB or less. Plain r²SCAN also gives moments, small or large, to many metals that have no magnetic order."], "caution": "Some of these results are doubtful; see the notes after them.", "structure": {"cell": {"a": 2.952, "b": 2.983, "c": 13.01}, "sites": [["V", "1a", 0, 0, 0], ["V", "1b", 0, 0.5, 0.3111], ["V", "1c", 0.5, 0, 0.8103], ["Cr", "1a", 0, 0, 0.625], ["Cr", "1d", 0.5, 0.5, 0.1233], ["Cr", "1d", 0.5, 0.5, 0.497], ["B", "1a", 0, 0, 0.1736], ["B", "1a", 0, 0, 0.4511], ["B", "1b", 0, 0.5, 0.7432], ["B", "1b", 0, 0.5, 0.8761], ["B", "1c", 0.5, 0, 0.2452], ["B", "1c", 0.5, 0, 0.3782], ["B", "1d", 0.5, 0.5, 0.6702], ["B", "1d", 0.5, 0.5, 0.9483]], "relaxed_in": "r²SCAN", "starting_structure": "a calculated one from the Materials Project"}, "values": {"magnetic_order": "antiferromagnetic", "kind_of_order_is_decided_in_this_method": true, "net_moment_μB_per_formula_unit": 0.0, "site_moments_μB": {"Cr1": [1.14, -1.14], "Cr2": [0.09, -0.09], "Cr3": [1.22, -1.22]}, "list_of_orders": [{"order": "the ground state's order (spins opposed in half of the Cr1–Cr3 pairs at 2.66 Å, all of the Cr1–Cr1 pairs at 2.95 Å, all at 2.96 Å and all of the Cr3–Cr3 pairs at 2.96 Å)", "energy_meV_per_magnetic_atom": -42}, {"order": "spins opposed in half of the Cr1–Cr3 pairs at 2.66 Å, all of the Cr1–Cr1 pairs at 2.95 Å, none at 2.96 Å and all of the Cr3–Cr3 pairs at 2.96 Å (0.4 to 1.3 μB on Cr)", "energy_meV_per_magnetic_atom": -31}, {"order": "spins opposed in half of the Cr1–Cr3 pairs at 2.66 Å, all of the Cr1–Cr1 pairs at 2.95 Å, all at 2.96 Å and none of the Cr3–Cr3 pairs at 2.96 Å (0.4 to 1.2 μB on Cr)", "energy_meV_per_magnetic_atom": -28}, {"order": "parallel spins (0.3 μB on Cr)", "energy_meV_per_magnetic_atom": 0}]}, "ground_state": {"method": "r²SCAN", "program": "dft", "energy_above_hull_meV_per_atom": 4}, "notes_on_the_results": {"notes": ["By their coarse meshes of k-points, the list's energies can be several meV off.", "Spins are opposed in half of the Cr1–Cr3 pairs at 2.68 Å and in all of the Cr1–Cr1 pairs at 2.95 Å. The spins form alternating (110) layers, 2.1 Å apart.", "This is the lowest state found from 20 collinear starts. The list's distances and energies, per magnetic atom, are from rougher runs with fewer k-points, on the structure relaxed from parallel spins. With the two compared states relaxed and with the full k-points, this state lies 47 meV per magnetic atom below parallel spins. The list leaves out further states, from −18.1 up. The atoms that count as magnetic here are 2/3 of the Cr."]}}